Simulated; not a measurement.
{"formula": "Mn2Pd8Sn", "space_group": "C2/m", "property": "plasma frequency and Fermi velocity", "method": {"name": "r²SCAN", "program": "The DFT code and BoltzTraP2 26.3.1", "known_error": "In our tests on 28 metals, its plasma frequencies missed the measured ones by 13% in the median and were mostly too high, most of all in the magnets Fe and FeSn, at 1.7 and 2.6 times the measured."}, "notes": ["BoltzTraP2 interpolated the bands from 2691 irreducible k-points. The sums over the Fermi surface are at 300 K, without spin–orbit coupling. The plasma frequency is Drude's, unscreened. All electrons are taken to have one mean free path λ, which isn't calculated. Correlations that make electrons heavier are left out.", "These are the figures of the magnetic order that is given, and can change much with that order.", "The remaining notes are on the crystal's structure and ground state.", "r²SCAN can give a metal moments that are too large, or that the real one lacks, and can choose the wrong order."], "values": {"plasma_frequency_eV": 3.67, "rms_fermi_velocity_1e5_m_per_s": 4.85, "resistivity_times_mean_free_path_1e-16_ohm_m2": 19.3, "lowest_plasma_frequency_eV": 3.3, "highest_plasma_frequency_eV": 4.31, "resistivity_times_mean_free_path_along_best_axis_1e-16_ohm_m2": 15.3, "resistivity_times_mean_free_path_along_worst_axis_1e-16_ohm_m2": 23.2}, "structure": {"cell": {"a": 14.046, "b": 4.032, "c": 6.168, "beta": 105.43}, "sites": [["Mn", "4i", 0.2764, 0, 0.3535], ["Pd", "4i", 0.0967, 0, 0.4616], ["Pd", "4i", 0.1808, 0, 0.9164], ["Pd", "4i", 0.3544, 0, 0.8008], ["Pd", "4i", 0.4564, 0, 0.2714], ["Sn", "2a", 0, 0, 0]], "relaxed_in": "r²SCAN", "starting_structure": "a calculated one from the Alexandria database"}, "ground_state": {"method": "r²SCAN", "program": "dft", "energy_above_hull_meV_per_atom": 19, "magnetic_order": "antiferromagnetic"}, "notes_on_the_results": {"notes": ["The plasma frequency is 4.31 eV at 6° from a, 3.32 at 6° from the normal to the ab plane and 3.30 along b, with a root mean square of 3.67. On their own k-mesh, these sums have 0.34 states per eV and atom at the Fermi level.", "The resistivity times λ is 15.3 × 10⁻¹⁶ Ω m² at 8° from a, 21.3 along b and 23.2 at 8° from the normal to the ab plane, with a harmonic mean of 19.3."]}, "run_times": {"this_property": ["r²SCAN single point with band energies, 15 runs (11 atoms, 576 k-points, spin-polarised): from 47 s (bands at 128 k-points) to 2.5 min (bands at 384 k-points) on 16 vCPUs (AMD EPYC), summing to 21 min.", "BoltzTraP2, band interpolation and Boltzmann transport, 4 runs (11 atoms, 14 bands): from 7 s (128 irreducible k-points) to 52 s (2,691 irreducible k-points) on 4 vCPUs (Intel Xeon), summing to 76 s.", "Together these used 5.7 vCPU-hours."]}}